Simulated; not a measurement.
{"material": "amorphous As₃₅In₁₇Se₄₈", "nominal_atomic_percent": {"As": 35.0, "In": 17.0, "Se": 48.0}, "how_its_cells_were_made": "A learned potential (a NEP) cooled 6 melts of about 100 atoms (starting temperature 1200 K) at 0.7 K/ps, under 0.3 GPa, and another, PET-MAD, annealed them. VASP, in r²SCAN+rVV10 without spin, then relaxed each glass's atoms and volume at 0 K. The melts were cooled under a load, which was chosen to bring six trial glasses near their measured densities. So fast a quench leaves more disorder than a real glass has, and the composition may really crystallise or unmix.", "cell": "Number 3 of 6. One cell's values scatter about the glass's.", "atoms_in_the_cell": {"As": 35, "In": 17, "Se": 48}, "structure": {"method": "A learned potential's quench, last relaxed in r²SCAN+rVV10 by our DFT code.", "cubic_cell_side_angstrom": 14.026, "positions_angstrom": {"As": [[0.83, 6.87, 4.24], [6.69, 2.73, 3.86], [8.38, 13.29, 12.16], [11.8, 0.21, 10.72], [1.15, 12.46, 0.64], [11.38, 10.75, 11.32], [10.86, 6.05, 1.29], [9.46, 6.58, 13.35], [12.48, 0.44, 7.42], [5.26, 0.6, 10.84], [12.79, 13.07, 0.25], [7.09, 3.57, 11.61], [11.43, 7.11, 11.92], [4.48, 5.07, 5.25], [5.15, 2.75, 5.82], [13.72, 7.15, 6.4], [8.03, 9.37, 7.67], [12.36, 4.84, 11.71], [12.33, 7.64, 0.18], [10.72, 10.4, 0.34], [1.9, 4.38, 3.74], [7.11, 12.33, 3.58], [1.56, 1.99, 1.51], [8.72, 8.95, 13.69], [12.53, 10.48, 9.13], [10.35, 2.97, 3.23], [8.04, 5.72, 10.62], [10.15, 9.39, 6.38], [11.27, 8.44, 8.41], [0.01, 2.82, 9.09], [9.97, 12.55, 10.39], [10.81, 1.26, 12.73], [4.99, 13.26, 2.6], [10.3, 3.5, 11.82], [13.08, 12.49, 11.89]], "In": [[1.13, 4.69, 12.49], [3.41, 7.94, 6.58], [4.84, 6.37, 12.4], [3.56, 5.4, 1.78], [4.77, 12.16, 13.22], [6.5, 2.84, 8.09], [8.68, 0.5, 1.55], [1.57, 11.61, 10.89], [2.5, 0.66, 7.41], [9.77, 7.85, 2.98], [5.37, 11.71, 6.69], [0.48, 3.35, 5.77], [2.03, 8.45, 13.14], [13.49, 10.44, 3.38], [1.78, 11.32, 6.88], [9.03, 13.88, 6.89], [10.1, 3.03, 9.15]], "Se": [[4.16, 7.66, 0.6], [0.09, 0.78, 5.61], [3.25, 14.02, 12.06], [4.34, 11.23, 1.51], [14.02, 3.58, 2.42], [0.79, 2.35, 11.2], [6.94, 0.05, 5.29], [8.2, 1.07, 9.14], [0.82, 12.59, 2.99], [0.37, 9.36, 10.13], [6.35, 10.36, 4.64], [7.62, 8.61, 1.7], [3.33, 12.98, 5.52], [8.87, 12.14, 0.24], [10.83, 2.13, 6.75], [7.6, 11.69, 8.1], [2.7, 8.32, 4.07], [3.55, 10.17, 11.78], [9.26, 8.79, 9.72], [5.83, 5.13, 3.19], [4.85, 0.09, 8.55], [2.19, 3.29, 7.84], [8.6, 3.68, 4.87], [1.54, 6.61, 7.78], [13.04, 7.89, 3.14], [12.72, 4.91, 9.32], [6.13, 0.42, 0.82], [8.3, 4.89, 8.33], [9.59, 7.25, 5.48], [5.02, 3.23, 10.32], [10.42, 0.57, 3.44], [0.49, 6.57, 0.31], [2.51, 6.46, 11.17], [11.22, 12.57, 6.59], [5.61, 6.56, 6.66], [6.23, 4.53, 13.57], [3.03, 2.05, 3.38], [12.84, 1.46, 13.99], [2.94, 3.45, 0.05], [6.26, 7.28, 10.46], [13.73, 10.2, 6.02], [9.01, 3.09, 1.25], [12.58, 4.97, 6.04], [3.76, 10.05, 8.06], [0.95, 13.03, 8.76], [6.6, 11.91, 11.38], [0.35, 10.22, 0.34], [10.73, 10.46, 2.75]]}}, "density": {"method": "The volume that VASP's r²SCAN+rVV10 gave after the learned potential's quench.", "known_error": "It was about 4% under the measured density in 32 chalcogenide glasses and films.", "g_per_cm3": 5.03}, "thermal_conductivity": {"method": "Calculated by the harmonic theory of Allen and Feldman, in r²SCAN+rVV10 without spin, by our plane-wave PAW DFT code. That relaxed the cell's atoms again at its volume, to 0.003 eV/Å, and found its force constants by perturbation theory, at 300 eV and Γ. They were interpolated to 4×4×4 wavevectors, with the long-ranged forces of the Born charges. A mode's diffusivity sums its couplings to the others by the heat flux, and we gave that sum's delta function a Gaussian's standard deviation of 0.42 meV, which is four spacings of the lower half of the modes. The modes have Bose–Einstein statistics, and the structure is frozen at every temperature. Anharmonicity, the long free paths of sound waves, any electrons' heat and a film's interfaces are left out.", "known_error": "It usually reads low, and it failed its check on changes. For about 35 chalcogenide glasses and films at room temperature, it gave a median of about 0.75 of the measured value, and 0.6 to 1.15 for eight in ten. Most bulk selenides read about 0.7, as did Ge₂Sb₂Te₅, the best-measured film, while one laboratory's films and two Te-rich glasses mostly read high. It followed the changes among bulk Ge–Ga–Se glasses, but among like tellurides it did worse than assuming none. Other temperatures are unchecked, and many such glasses soften or crystallise below 600 K.", "at_300_k_w_per_m_k": 0.159, "along_x_y_and_z_at_300_k_w_per_m_k": [0.15, 0.155, 0.171], "by_temperature_w_per_m_k": {"100 K": 0.142, "150 K": 0.152, "200 K": 0.156, "250 K": 0.158, "300 K": 0.159, "400 K": 0.16, "500 K": 0.161, "600 K": 0.161}}, "dielectric_response": {"method": "Perturbation theory in r²SCAN+rVV10 by our DFT code, on one shifted k-point, with the ions' part from the harmonic modes at Γ. One soft mode can dominate that part in a cell.", "known_error": "These weren't checked against measurements, and defect levels in a quenched cell's gap can inflate them. In 99 chalcogenide cells the electronic constant was a median 6% above that of a method in VASP, and the static one 9%. In this cell, the program warned that the k-points may be too few for this response.", "electronic_dielectric_constant": 9.63, "static_dielectric_constant": 20.1, "mean_born_charges_e": {"As": 0.91, "In": 3.08, "Se": -1.76}}, "run_times": ["r²SCAN+rVV10 relaxation, perturbation theory with a field and Allen–Feldman sums in our DFT code (100 atoms): 931 s on 16 vCPUs (AMD EPYC)."]}